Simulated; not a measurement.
{"title": "Later ligand exchange, on amorphous HfO₂ with 6.7 OH per nm²: first Hf(NMe₂)₄ binds at O–H and loses NMe₂ as HNMe₂; and in this step the grafted group loses NMe₂ as HNMe₂ to another O–H", "sort": "later ligand exchange", "process": "Steps of this sort occur in a precursor's half-cycle of atomic layer deposition. These molecules and this surface are one of many combinations that were calculated for comparison, and need not be a working process.", "equation": "O–H* + O–Hf(NMe₂)₃* → (O)₂Hf(NMe₂)₂* + HNMe₂", "notation": "A star marks what is bound to the surface. The atoms before a grafted atom count the surface's hydrogens that its ligands have taken, and it may be bonded to more. NMe₂ is dimethylamido.", "surface": "amorphous HfO₂ with 6.7 OH per nm², carrying the product of O–H* + Hf(NMe₂)₄ → O–Hf(NMe₂)₃* + HNMe₂. Its Hf atom is bonded to one O and one OH of the face's own", "molecules": ["Hf(NMe₂)₄, tetrakis(dimethylamido)hafnium (TDMAH)", "HNMe₂, dimethylamine"], "series": [{"series": "on several surfaces: first Hf(NMe₂)₄ binds at X–H and loses NMe₂ as HNMe₂; and in this step the grafted group loses NMe₂ as HNMe₂ to another X–H", "what_changes": "the surface", "here": "amorphous HfO₂ with 6.7 OH per nm²"}, {"series": "on amorphous HfO₂ with 6.7 OH per nm²: first M(NMe₂)₄ binds at O–H and loses NMe₂ as HNMe₂; and in this step the grafted group loses NMe₂ as HNMe₂ to another O–H", "what_changes": "the central atom M", "here": "Hf"}, {"series": "on amorphous HfO₂ with 6.7 OH per nm²: first HfL₄ binds at O–H and loses L as HL; and in this step the grafted group loses L as HL to another O–H", "what_changes": "the ligand L", "here": "NMe₂"}, {"series": "on amorphous HfO₂ with 6.7 OH per nm²: first a precursor of Hf binds at O–H and loses NMe₂ as HNMe₂; and in this step the grafted group loses NMe₂ as HNMe₂ to another O–H", "what_changes": "the rest of the precursor", "here": "Hf(NMe₂)₄"}, {"series": "on amorphous HfO₂ with 6.7 OH per nm²: Hf(NMe₂)₄ loses one NMe₂ after another, the first as it arrives from the gas", "what_changes": "the number of ligands already lost", "here": 1}], "method": {"slab": "The slab was cut from a glass that the learned potential PET-MAD-S 1.6 quenched from the melt, and that r²SCAN+rVV10 relaxed to zero stress. Its lower part is held, and carries three split water molecules. That potential placed the water, and annealed the slab, and r²SCAN+rVV10 then chose among several forms. This is one patch of 1.2 nm² of one glass, whose sites differ from each other and from other patches'. For this record DFT relaxed all but the 49 held atoms of the slab's 132 (Hf₂₉C₆H₃₁N₃O₆₃), in a periodic cell of 11.05 by 10.82 Å at 92° (1.19 nm²) that is 30 Å high.", "dft": "Plane-wave PAW DFT in our DFT code, with a cutoff of 540 eV (around which the plane waves fade out), the Γ point alone, Gaussian smearing of 0.01 eV and a dipole correction. Each gas is one molecule in a box, at the same cutoff. Structures were converged on r²SCAN+rVV10's own forces, to 0.03 eV/Å unless a doubt says otherwise, by our optimiser, in which a learned potential only chooses the next point. Each energy is then a single point with a search for lower electronic states, magnetic ones included. The values in HSE06-D3(BJ), rev-vdW-DF2, RPBE and ωB97M-V are such single points on r²SCAN+rVV10's structures, and not those methods' own minima or saddles. RPBE has no dispersion term, so can put a state that dispersion binds, as it does a large adsorbed molecule, far too high.", "search": "Paths were searched with the potential PET-MAD (PET-MAD-S 1.6, learned from r²SCAN without spin), with D3(BJ) added. From 24 choices of reacting atoms it relaxed 217 poses with the bonds half made, tried to climb from 32 of them to saddles, and drove the bonds from 20 other starts, and found 31 paths, repeats included. The choices were of these sorts: at an OH bonded to two Hf, with that group's own hydrogen; at an OH bonded to two Hf, with the proton of a neighbour, an OH bonded to two Hf; at an O atom bonded to three Hf, with the proton of a neighbour, an OH bonded to two Hf. A second learned potential made 187 further searches for saddles. 2 of the lowest paths were then tried in DFT. The record gives one that runs downhill from the gas if there is one, and otherwise the lowest, preferring those without side reactions. Each saddle has a negative curvature in DFT, and was followed down on both sides. A lower path, or another reaction altogether, may exist.", "zero_point_terms": "They are harmonic, from the vibrations of 20 atoms at and around the reacting bonds, with all the others held. Each is for r²SCAN+rVV10's own states, and needn't suit a method whose value is between others.", "warnings": "The optimiser's points go through the program's interface for dynamics, which can warn of a trajectory's energy whenever the search jumps to an unrelated structure. A real change of electronic state at a given structure shows against its single point, and is then listed as a doubt."}, "known_errors": ["This sort of step missed our check against measurements. Against 4 measured apparent activation energies, of silanes with silica's OH and of water with Al–CH₃, with zero-point terms added, r²SCAN+rVV10 was off by 0.27 eV on average (31% of their mean size), and too low in 2. On the same structures the error was 0.26 eV (30%) in HSE06-D3(BJ), 0.28 eV (33%) in rev-vdW-DF2, 0.48 eV (56%) in RPBE. Of 5 differences over 0.3 eV between those cases, r²SCAN+rVV10 had the right sign in 3, and was off by 0.45 eV (55%) on average. One reference was measured in supercritical CO₂, and one is our slope through two measured rates. No barrier of a metal precursor, or on a nitride, was checked. As a rough test of energies, one molecule's ligand exchanges in r²SCAN+rVV10 released this share of a whole cycle's measured heat, which includes the film's condensation: 72% for Al₂O₃.", "In 97 random steps of this kind, searched with one potential, a second search with twice the tries found a path more than 0.1 eV lower, or one with no barrier, in 16, where barriers averaged 0.9 eV. Three slower ones hadn't ended, and neither search can find a mechanism that wasn't among its routes.", "On our structures, mostly of non-metals, VASP's single points repeated 133 of r²SCAN+rVV10's barriers to 0.008 eV on average (1% of their mean size), and 159 reaction energies to 0.012 eV (1%). A finer k-mesh moved such values by under 0.01 eV on average (under 1%), and by 0.17 eV at most.", "Energies are electronic ones, extrapolated to no smearing, with no zero-point, thermal or entropy terms and no spin–orbit coupling. They hold for this slab and coverage, and the slab's size wasn't varied for this case."], "reacting_bonds": {"site_and_mechanism": "at an OH bonded to two Hf, with the proton of a neighbour, an OH bonded to two Hf", "bonds_to_form": ["H95–N125"], "bonds_to_break": ["O94–H95"], "pairs_that_the_search_drew_together": ["H101–O94"], "bonds_free_to_break_or_stay": ["Hf105–N125", "O100–H101"]}, "outcome": "One saddle was found on the path. The path's largest rise is from the path's end to the products apart.", "values": [{"quantity": "barrier", "definition": "The energy of the saddle less that of the surface before the step.", "eV": {"r²SCAN+rVV10": 0.0, "HSE06-D3(BJ)": 0.01, "rev-vdW-DF2": 0.0, "RPBE": 0.04, "ωB97M-V": 0.05}, "agreement": "The slab's 4 methods with dispersion span 0.05 eV.", "zero_point_term_to_add_eV": {"r²SCAN+rVV10": -0.04}}, {"quantity": "reverse barrier", "definition": "The energy of the saddle less that of the path's end.", "eV": {"r²SCAN+rVV10": 0.8, "HSE06-D3(BJ)": 0.75, "rev-vdW-DF2": 0.72, "RPBE": 0.34, "ωB97M-V": 0.9}, "agreement": "The slab's 4 methods with dispersion span 0.18 eV, or 23% of r²SCAN+rVV10's value.", "zero_point_term_to_add_eV": {"r²SCAN+rVV10": -0.15}}, {"quantity": "largest rise", "definition": "Each method's own largest rise from one state to a later one, between the reactants and the products, among the states that it calculated. In r²SCAN+rVV10 it's from the path's end to the products apart.", "eV": {"r²SCAN+rVV10": 0.68, "HSE06-D3(BJ)": 0.59, "rev-vdW-DF2": 0.55, "RPBE": 0.04, "ωB97M-V": 0.7}, "agreement": "The slab's 4 methods with dispersion span 0.15 eV, or 22% of r²SCAN+rVV10's value.", "zero_point_term_to_add_eV": {"r²SCAN+rVV10": -0.1}}, {"quantity": "reaction energy", "definition": "The energy of the products apart less that of the surface before the step. It's negative where the step releases energy. The surface after was relaxed from this path's end, and may not be in its lowest form.", "eV": {"r²SCAN+rVV10": -0.12, "HSE06-D3(BJ)": -0.15, "rev-vdW-DF2": -0.17, "RPBE": -0.68, "ωB97M-V": -0.15}, "agreement": "The slab's 4 methods with dispersion agree on the sign, and span 0.05 eV, or 42% of r²SCAN+rVV10's value. RPBE, without dispersion, has the same sign as r²SCAN+rVV10.", "zero_point_term_to_add_eV": {"r²SCAN+rVV10": 0.01}}, {"quantity": "reaction energy to the lowest product found", "definition": "The same equation's energy, to the lowest product of a separate search over sites and conformers, which a learned potential proposed and DFT relaxed. No path to that product was calculated. This case's series take this value. Its route or site, before it relaxed: at an OH bonded to two Hf, with the proton of a neighbour, an OH bonded to two Hf. In it O70 is bonded to Hf55, Hf71 and Hf105; Hf71 is bonded to O70, O56, O80, O61, O67, N107 and O100; Hf105 is bonded to O103, N125, O100, O94, N107 and O70.", "eV": {"r²SCAN+rVV10": -0.18, "HSE06-D3(BJ)": -0.21, "rev-vdW-DF2": -0.2, "RPBE": -0.74, "ωB97M-V": -0.21}, "agreement": "The slab's 4 methods with dispersion agree on the sign, and span 0.03 eV, or 17% of r²SCAN+rVV10's value. RPBE, without dispersion, has the same sign as r²SCAN+rVV10."}, {"quantity": "reaction energy before anything leaves", "definition": "The energy of the path's end less that of the surface before the step.", "eV": {"r²SCAN+rVV10": -0.8, "HSE06-D3(BJ)": -0.74, "rev-vdW-DF2": -0.72, "RPBE": -0.3, "ωB97M-V": -0.85}, "agreement": "The slab's 4 methods with dispersion agree on the sign, and span 0.13 eV, or 16% of r²SCAN+rVV10's value. RPBE, without dispersion, has the same sign as r²SCAN+rVV10.", "zero_point_term_to_add_eV": {"r²SCAN+rVV10": 0.11}}, {"quantity": "desorption energy of what leaves", "definition": "The energy of the products apart less that of the path's end. It includes the surface's relaxation afterwards, and no barrier to it was searched for.", "eV": {"r²SCAN+rVV10": 0.68, "HSE06-D3(BJ)": 0.59, "rev-vdW-DF2": 0.55, "RPBE": -0.38, "ωB97M-V": 0.7}, "agreement": "The slab's 4 methods with dispersion agree on the sign, and span 0.15 eV, or 22% of r²SCAN+rVV10's value. RPBE, without dispersion, has the opposite sign to r²SCAN+rVV10.", "zero_point_term_to_add_eV": {"r²SCAN+rVV10": -0.1}}], "rate_constants": {"about": "log₁₀ of rates in s⁻¹ over one saddle at one site, by harmonic transition-state theory. Each takes its method's energies, and r²SCAN+rVV10's quantum vibrations of the atoms that the zero-point terms cover, with those under 50 cm⁻¹ raised to that. The spread is that of the methods with dispersion. It isn't the whole error, since tunnelling, other paths, anharmonic motion and the other atoms' entropy are left out. None is given where a barrier is too low for the theory, or from a molecule that the method binds by under 3kT. They haven't been checked against measurements, and aren't rates of growth or etching.", "tables": [{"of": "Backwards from the path's end over the saddle. The molecule can desorb instead, so this doesn't rank gases by how readily they react.", "rates": [{"celsius": 100, "log10_per_second": {"r²SCAN+rVV10": 3.9, "HSE06-D3(BJ)": 4.6, "rev-vdW-DF2": 5.0, "RPBE": null, "ωB97M-V": 2.6}, "spread_in_decades": 2.4}, {"celsius": 200, "log10_per_second": {"r²SCAN+rVV10": 5.8, "HSE06-D3(BJ)": 6.3, "rev-vdW-DF2": 6.7, "RPBE": null, "ωB97M-V": 4.7}, "spread_in_decades": 2.0}, {"celsius": 300, "log10_per_second": {"r²SCAN+rVV10": 7.0, "HSE06-D3(BJ)": 7.5, "rev-vdW-DF2": 7.8, "RPBE": null, "ωB97M-V": 6.2}, "spread_in_decades": 1.6}, {"celsius": 400, "log10_per_second": {"r²SCAN+rVV10": 7.9, "HSE06-D3(BJ)": 8.3, "rev-vdW-DF2": 8.5, "RPBE": null, "ωB97M-V": 7.2}, "spread_in_decades": 1.3}]}]}, "states": {"about": "All of these are r²SCAN+rVV10's, unless a key names another method. An atom's number is its place in the cell, and a bonded neighbour is any atom within about 1.3 times the sum of the covalent radii, which at a saddle can be a mere contact. Energies count from the surface before the step, with any arriving gas far away. An imaginary wavenumber is from DFT's curvature along a direction that the optimiser's model gave, so its size is a lower limit. Stiff vibrations are the harmonic ones above 1300 cm⁻¹, of the atoms around the reacting bonds alone. A slab's gap and edges are those of the whole thin slab at its k-points, surface states and underside included, so they aren't the material's own. Where a molecule has no bound empty level, its LUMO is a state of its box. The dipole is the whole cell's, and is positive where its positive end is on top.", "in_order": [{"state": "the surface before the step", "is": "a minimum", "energy_eV": 0.0, "lengths_Å": {"H95–N125": 1.73, "O94–H95": 1.02, "H101–O94": 2.63, "Hf105–N125": 2.15, "O100–H101": 0.97}, "bonded_neighbours_Å": {"O94": "H95 1.02, Hf84 2.09, Hf55 2.22", "H95": "O94 1.02", "O100": "H101 0.97, Hf105 2.22, Hf71 2.30", "H101": "O100 0.97", "Hf105": "O103 1.88, O100 2.22, N107 2.04, N125 2.15, N116 2.25", "N125": "C126 1.45, C124 1.46, Hf105 2.15"}, "bader_charges_e": {"O94": -1.35, "H95": 0.61, "O100": -1.3, "H101": 0.58, "Hf105": 2.52, "N125": -1.24}, "gap_eV": {"r²SCAN+rVV10": 3.3, "HSE06-D3(BJ)": 4.25}, "band_edges_from_the_vacuum_eV": {"r²SCAN+rVV10": {"highest_filled": -4.66, "lowest_empty": -1.37}, "HSE06-D3(BJ)": {"highest_filled": -5.28, "lowest_empty": -1.03}}, "dipole_e_Å": 0.47}, {"state": "the path's start", "is": "a minimum", "energy_eV": 0.0, "lengths_Å": {"H95–N125": 1.7, "O94–H95": 1.02, "H101–O94": 2.63, "Hf105–N125": 2.15, "O100–H101": 0.97}}, {"state": "the saddle", "is": "a saddle", "energy_eV": 0.0, "lengths_Å": {"H95–N125": 1.5, "O94–H95": 1.09, "H101–O94": 2.62, "Hf105–N125": 2.18, "O100–H101": 0.97}, "angles_deg": {"O94–H95–N125": 167, "Hf105–N125–H95": 91}, "imaginary_wavenumber_per_cm": 73, "bonded_neighbours_Å": {"O94": "H95 1.09, Hf84 2.07, Hf55 2.19", "H95": "O94 1.09", "O100": "H101 0.97, Hf105 2.20, Hf71 2.32", "H101": "O100 0.97", "Hf105": "O103 1.87, O100 2.20, N107 2.04, N125 2.18, N116 2.25", "N125": "C126 1.45, C124 1.46, Hf105 2.18"}, "bader_charges_e": {"O94": -1.35, "H95": 0.59, "O100": -1.3, "H101": 0.58, "Hf105": 2.52, "N125": -1.23}, "gap_eV": {"r²SCAN+rVV10": 3.53, "HSE06-D3(BJ)": 4.45}, "dipole_e_Å": 0.56}, {"state": "the path's end", "is": "a minimum", "energy_eV": -0.8, "lengths_Å": {"H95–N125": 1.02, "O94–H95": 2.66, "H101–O94": 2.57, "Hf105–N125": 2.38, "O100–H101": 0.97}, "bonded_neighbours_Å": {"O94": "Hf84 2.03, Hf55 2.17, Hf105 2.30", "H95": "N125 1.02", "O100": "H101 0.97, Hf105 2.20, Hf71 2.35", "H101": "O100 0.97", "Hf105": "O103 1.91, O100 2.20, O94 2.30, N107 2.08, N116 2.28, N125 2.38", "N125": "H95 1.02, C126 1.47, C124 1.48, Hf105 2.38"}, "bader_charges_e": {"O94": -1.35, "H95": 0.42, "O100": -1.3, "H101": 0.59, "Hf105": 2.56, "N125": -1.12}, "gap_eV": {"r²SCAN+rVV10": 3.37, "HSE06-D3(BJ)": 4.28}, "dipole_e_Å": 0.56, "other_bonds_since_the_reactants": "O94–Hf105 formed"}, {"state": "the surface after the step", "is": "a minimum", "lengths_Å": {"H101–O94": 2.72, "O100–H101": 0.97}, "stiff_vibrations_per_cm": [3577], "bonded_neighbours_Å": {"O94": "Hf84 2.02, Hf105 2.09, Hf55 2.26", "O100": "H101 0.97, Hf105 2.14, Hf71 2.35", "H101": "O100 0.97", "Hf105": "O103 1.92, O94 2.09, O100 2.14, N107 2.03, N116 2.27"}, "bader_charges_e": {"O94": -1.35, "O100": -1.31, "H101": 0.61, "Hf105": 2.55}, "gap_eV": {"r²SCAN+rVV10": 3.72, "HSE06-D3(BJ)": 4.71}, "band_edges_from_the_vacuum_eV": {"r²SCAN+rVV10": {"highest_filled": -5.18, "lowest_empty": -1.46}, "HSE06-D3(BJ)": {"highest_filled": -5.79, "lowest_empty": -1.08}}, "dipole_e_Å": 0.42, "other_bonds_since_the_reactants": "O94–Hf105 formed"}, {"state": "the leaving gas", "is": "a molecule of C₂H₇N", "lengths_Å": {"H95–N125": 1.01}, "bonded_neighbours_Å": {"H95": "N125 1.01", "N125": "H95 1.01, C124 1.45, C126 1.45"}, "bader_charges_e": {"H95": 0.34, "N125": -1.03}, "homo_lumo_gap_eV": {"r²SCAN+rVV10": 5.15, "HSE06-D3(BJ)": 5.61}}]}, "structures": {"about": "Positions in Å of the reacting groups and the atoms that hold them, with the vacuum along +z. The slab is periodic in its plane, so two bonded atoms may be printed a cell apart. The minima and saddles are r²SCAN+rVV10's.", "the path's start": "Hf55 4.16 4.58 16.77; Hf71 7.43 6.72 15.50; Hf84 1.96 6.77 15.38; O94 3.08 6.48 17.11; H95 3.34 7.12 17.87; O100 5.98 7.92 16.80; H101 5.10 8.01 16.40; O103 5.04 5.13 18.52; Hf105 5.90 6.80 18.71; N107 6.65 6.88 20.60; N116 7.89 6.45 17.73; C124 3.37 7.30 20.25; N125 4.11 7.92 19.15; C126 4.06 9.36 19.31; H127 3.38 6.21 20.15; H128 3.79 7.56 21.23; H129 2.32 7.63 20.24; H130 4.47 9.68 20.29; H131 4.62 9.87 18.53; H132 3.02 9.74 19.28", "the saddle": "Hf55 4.15 4.59 16.76; Hf71 7.44 6.71 15.49; Hf84 1.97 6.77 15.39; O94 3.09 6.47 17.10; H95 3.37 7.14 17.91; O100 5.96 7.93 16.81; H101 5.09 8.00 16.39; O103 5.06 5.13 18.51; Hf105 5.89 6.80 18.69; N107 6.61 6.98 20.59; N116 7.89 6.44 17.73; C124 3.28 7.18 20.19; N125 4.00 7.82 19.09; C126 3.93 9.26 19.26; H127 3.30 6.10 20.08; H128 3.72 7.43 21.16; H129 2.23 7.51 20.20; H130 4.34 9.57 20.23; H131 4.49 9.78 18.48; H132 2.89 9.62 19.23", "the path's end": "Hf55 4.17 4.56 16.71; Hf71 7.41 6.71 15.44; Hf84 2.07 6.77 15.45; O94 3.34 6.54 17.01; H95 3.25 9.09 17.78; O100 5.67 8.04 16.30; H101 4.93 8.08 15.68; O103 4.96 5.20 18.45; Hf105 5.22 7.07 18.23; N107 5.71 7.36 20.23; N116 7.42 6.81 17.71; C124 2.51 8.17 19.44; N125 3.62 8.78 18.68; C126 4.06 10.00 19.38; H127 2.12 7.32 18.88; H128 2.89 7.83 20.41; H129 1.71 8.89 19.61; H130 4.34 9.75 20.40; H131 4.92 10.43 18.87; H132 3.26 10.75 19.40"}, "run_times": ["search for the lowest product with the learned potential PET-MAD and D3(BJ), 2 runs (132 to 142 atoms): 878 to 889 s each on 16 vCPUs (AMD EPYC).", "first guesses at the step's saddles with the learned potential PET-MAD and D3(BJ), 2 runs (132 to 142 atoms): 587 to 591 s each on 16 vCPUs (Intel Xeon).", "relaxations with a learned potential, and not DFT, 2 runs (122 to 132 atoms): 30 to 55 s each on one shared H100.", "checks of the proposed structures with the learned potential PET-MAD and D3(BJ), 3 runs (132 to 142 atoms): 79 to 198 s each on 8 vCPUs (AMD EPYC).", "r²SCAN+rVV10 relaxation in our DFT code, with the learned potential PET-MAD choosing the steps, 11 runs (105 to 132 atoms): 46 to 290 s each on 16 vCPUs (AMD EPYC, Intel Xeon).", "r²SCAN+rVV10 single point in our DFT code, with a search for lower electronic states, 16 runs (105 to 132 atoms): 98 to 396 s each on 16 vCPUs (AMD EPYC, Intel Xeon, Intel Xeon 6975P-C).", "r²SCAN+rVV10 relaxation of a molecule in our DFT code, with the learned potential PET-MAD choosing the steps (37 atoms): 97 s on 16 vCPUs (AMD EPYC).", "r²SCAN+rVV10 single point of a molecule in our DFT code, with a search for lower electronic states (37 atoms): 53 s on 16 vCPUs (AMD EPYC).", "search for the step's paths with the learned potential PET-MAD and D3(BJ) (132 atoms): 4,307 s on 16 vCPUs (AMD EPYC).", "searches for saddles and their ends with a learned potential, and not DFT, 3 runs (132 atoms): 32 to 473 s each on one shared H100.", "turning groups about their bonds, with no energies: 3 s on 4 vCPUs (AMD EPYC).", "r²SCAN+rVV10 search for saddles and their ends in our DFT code, with the learned potential PET-MAD choosing the steps (132 atoms): 700 s on 16 vCPUs (AMD EPYC).", "r²SCAN+rVV10 relaxation of a molecule in our DFT code, with the learned potential PET-MAD choosing the steps, 2 runs (10 atoms): 25 to 43 s each on 8 vCPUs (AMD EPYC).", "r²SCAN+rVV10 single point of a molecule in our DFT code, with a search for lower electronic states, 2 runs (10 atoms): 27 to 28 s each on 8 vCPUs (AMD EPYC).", "rev-vdW-DF2 single point in our DFT code, with a search for lower electronic states, 2 runs (122 to 132 atoms): 71 to 100 s each on 16 vCPUs (Intel Xeon).", "RPBE single point in our DFT code, with a search for lower electronic states, 2 runs (122 to 132 atoms): 89 to 98 s each on 16 vCPUs (AMD EPYC, Intel Xeon).", "HSE06-D3(BJ) single point in our DFT code, with a search for lower electronic states, 2 runs (122 to 132 atoms): 21 s each on one H100.", "ωB97M-V single point in our DFT code, with a search for lower electronic states, 2 runs (122 to 132 atoms): 45 to 49 s each on one H100.", "rev-vdW-DF2 single point of a molecule in our DFT code, with a search for lower electronic states (10 atoms): 12 s on 8 vCPUs (AMD EPYC).", "RPBE single point of a molecule in our DFT code, with a search for lower electronic states (10 atoms): 9 s on 8 vCPUs (AMD EPYC).", "HSE06-D3(BJ) single point of a molecule in our DFT code, with a search for lower electronic states (10 atoms): 18 s on 8 vCPUs (AMD EPYC).", "ωB97M-V single point of a molecule in our DFT code, with a search for lower electronic states (10 atoms): 59 s on 8 vCPUs (AMD EPYC).", "rev-vdW-DF2 single points on 3 structures in our DFT code, with a search for lower electronic states (132 atoms): 214 s on 16 vCPUs (Intel Xeon).", "RPBE single points on 3 structures in our DFT code, with a search for lower electronic states (132 atoms): 158 s on 16 vCPUs (AMD EPYC).", "HSE06-D3(BJ) single points on 3 structures in our DFT code, with a search for lower electronic states (132 atoms): 68 s on one H100.", "ωB97M-V single points on 3 structures in our DFT code, with a search for lower electronic states (132 atoms): 142 s on one H100.", "r²SCAN+rVV10 force constants by finite differences in our DFT code, 4 runs (122 to 132 atoms): 1,058 to 2,220 s each on 16 vCPUs (AMD EPYC, Intel Xeon, Intel Xeon 6975P-C).", "r²SCAN+rVV10 force constants by finite differences in our DFT code (10 atoms): 160 s on 8 vCPUs (AMD EPYC)."]}